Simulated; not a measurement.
{"formula": "Pd5ZnAl6", "space_group": "P2/m", "property": "Bader charges", "method": {"name": "r²SCAN, with Bader's analysis of the density", "program": "our DFT code", "known_error": "In our tests on over 100 crystals, our DFT code's and VASP's mean charges of an element differed by 0.01 e in the median, and by about 0.3 e at most, in perchlorates, where our DFT code's match a calculation with all the electrons."}, "notes": ["Sites are numbered by element in the order of the structure's list, and are given only where an element's atoms differ by 0.05 e or more.", "A Bader charge is not an oxidation state: in a salt it's usually smaller, and in an alloy it also counts how the atoms share the space.", "Our own script averages the atoms' charges, and gives any maximum of the density on a bond between two like atoms of a non-metal or metalloid to those atoms.", "Electrons between the atoms, as in an electride, count as an atom's unless the density has a maximum there."], "values": {"mean_charges_e": {"Pd": -1.94, "Zn": -0.64, "Al": 1.72}, "charges_of_unlike_sites_e": {"Pd1": -1.99, "Pd2": -1.83, "Pd3": -2.02}, "mean_basin_volumes_Å3": {"Pd": 22.4, "Zn": 16.4, "Al": 7.1}}, "structure": {"cell": {"a": 4.3, "b": 6.16, "c": 6.8, "beta": 108.13}, "sites": [["Pd", "1a", 0, 0, 0], ["Pd", "2m", 0.335, 0, 0.6697], ["Pd", "2n", 0.3348, 0.5, 0.672], ["Zn", "1b", 0, 0.5, 0], ["Al", "2j", 0.5, 0.245, 0], ["Al", "4o", 0.1696, 0.248, 0.3385]], "relaxed_in": "r²SCAN", "starting_structure": "a calculated one from the Alexandria database"}, "ground_state": {"method": "r²SCAN", "program": "our DFT code", "energy_above_hull_meV_per_atom": 55, "magnetic_order": "none"}, "notes_on_the_results": {"notes": ["The remaining notes are on the crystal's structure and ground state.", "The crystal's structure is within 0.1 Å of space group Cmmm."]}, "run_times": {"this_property": ["Our DFT code, r²SCAN single point with Bader charges (12 atoms, 540 k-points): 22 s on 16 vCPUs (AMD EPYC)."]}}